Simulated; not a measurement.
{"formula": "InNp2F8", "space_group": "C2/m", "property": "electric field gradients and quadrupole couplings", "method": {"name": "r²SCAN+U (U = 1 eV on Np)", "program": "dft", "known_error": "In our tests on 74 crystals, none a known magnet or with a U, 83 quadrupole couplings lay typically 10% from the measured ones, but small ones can be far off, and in four salts with nearly degenerate d orbitals Fe's Mössbauer splittings were mostly 1.6 to 3 times too large."}, "notes": ["The gradients are for atoms at rest. Vzz is the tensor's principal value of largest size. A coupling is the size of eQVzz/h, for the isotope's tabulated quadrupole moment Q (Stone, IAEA, INDC(NDS)-0833, 2021). A site's number counts its element's sites in the structure's order.", "Spin–orbit coupling is left out, which can move the gradients at and beside In and Np. In our tests it moved some heavy elements' by next to nothing, and Bi's in Bi₂Se₃ by over half.", "The remaining notes are on the crystal's structure and ground state.", "The ground state's moments on neptunium are the spins alone, without the orbital moments that spin–orbit coupling brings. The real moments on neptunium, and their order, may be quite different, or they may vanish.", "r²SCAN+U can choose the wrong magnetic order, or give one to a crystal that really has none."], "caution": "Some of these results are doubtful; see the notes after them.", "structure": {"cell": {"a": 7.228, "b": 11.017, "c": 4.463, "beta": 99.73}, "sites": [["In", "2a", 0, 0, 0], ["Np", "4h", 0, 0.3224, 0.5], ["F", "4g", 0, 0.2663, 0], ["F", "4i", 0.3963, 0, 0.2362], ["F", "8j", 0.191, 0.1474, 0.5753]], "relaxed_in": "r²SCAN+U (U = 1 eV on Np)", "starting_structure": "a calculated one from the Alexandria database"}, "values": {"sites": {"In": {"Vzz_1e21_V_per_m2": -1.02, "asymmetry": 0.48, "isotope": "115In", "quadrupole_coupling_size_MHz": 19.1, "highest_NQR_line_MHz": 3.13}, "Np": {"Vzz_1e21_V_per_m2": null}, "F1": {"Vzz_1e21_V_per_m2": 4.64, "asymmetry": 0.54}, "F2": {"Vzz_1e21_V_per_m2": 3.3, "asymmetry": 0.85}, "F3": {"Vzz_1e21_V_per_m2": 3.18, "asymmetry": 0.46}}}, "ground_state": {"method": "r²SCAN+U", "program": "dft", "energy_above_hull_meV_per_atom": 117, "magnetic_order": "antiferromagnetic"}, "notes_on_the_results": {"notes": ["In 10²¹ V/m², Vzz comes out as +21.6 (asymmetry 0.03) at Np. That isn't given as a value, since the f shell may be partly filled, and this calculation can't be relied on for which of its orbitals are filled.", "By Löwdin's projections, In's p orbital along the axis of Vzz holds 0.16 electrons, and the two across it 0.16 each on average. These counts move charge from anions to cations, so they compare only between sites with like neighbours, and to about 0.03 electron. In our tests an imbalance of under 0.2 electron followed the gradient poorly.", "The gradients are those of the magnetic state, whose order, uneven filling of the orbitals or slight distortion can give a site a gradient or an asymmetry that the structure's symmetry forbids. Where it makes a site's atoms differ, the largest is given. Vzz runs from −1.02 to −0.46 at In, from +4.40 to +4.64 at F1, from −2.94 to +3.30 at F2 and from +2.88 to +3.18 at F3. An NQR line leaves out the hyperfine field of that order, which would split it.", "Where the asymmetry is near 1, Vzz's sign and axis say little.", "The remaining notes are on the crystal's structure and ground state.", "An order of the f orbitals strains the crystal by up to 0.3% and shifts atoms by up to 0.07 Å, which is averaged out in the structure that is given.", "The electrons with a U may settle in several states, and this is the lowest that a search found in this cell.", "The ground state's band edges weren't searched for again with spin–orbit coupling, so its gap with that may be too wide."]}, "run_times": {"this_property": ["r²SCAN+U single point with electric field gradients (44 atoms, 160 k-points, spin-polarised): 3.1 min on 32 vCPUs (AMD EPYC).", "r²SCAN+U single point with electric field gradients (44 atoms, 90 k-points, spin-polarised): 3.6 min on 16 vCPUs (AMD EPYC).", "r²SCAN+U single point (44 atoms, 192 k-points, spin-polarised): 5.2 min on 32 vCPUs (AMD EPYC).", "Together these used 5.4 vCPU-hours."]}}